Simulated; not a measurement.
{"formula": "MnRh3Ir12", "space_group": "P4/mmm", "property": "relaxed structure and formation energy", "method": {"name": "r²SCAN", "program": "dft", "known_error": "On magnetic metals in our tests, it missed measured formation enthalpies by 0.08 eV per atom and volumes by 2% on average. Its competing phases and elements may have used any of our builds. Put on one zero, their energies agreed within 0.13 meV per atom in nine of ten, but about one magnetic run in fifty ended in another state."}, "notes": ["A learned potential took the relaxation's first steps, and DFT finished it. No distortion of lower symmetry was looked for, except any that an order of spins or orbitals brings, so the crystal may be unstable against one.", "The values with spin–orbit coupling rest on a further run, with no atom moved and the spins started along c. All the others leave it out.", "The hull is built from a list of measured and predicted phases of these elements, in the same method. Most of those were relaxed by a learned potential and then loosely by DFT, which in a few left the potential's cell as it was.", "In our tests the cohesive energies of 22 transition metals missed by 0.4 eV per atom on average, and a compound carries its elements' errors in proportion.", "The states at the Fermi level are averaged over about 0.1 eV.", "A label such as Rh1 counts that element's sites, in the structure's order.", "The formation energy is relative to antiferromagnetic δ-Mn (lower in r²SCAN than its usual form), fcc Rh and fcc Ir.", "Our list of phases has no other structure of this formula, so none was compared.", "r²SCAN can give a metal moments that are too large, or that the real one lacks, and can choose the wrong order."], "values": {"formation_energy_eV_per_atom": -0.063, "energy_above_hull_meV_per_atom": 22, "cohesive_energy_eV_per_atom": 6.63, "band_gap_eV": 0.0, "states_at_fermi_level_per_eV_per_atom": 0.9, "unenhanced_sommerfeld_coefficient_mJ_per_K2_per_mol_of_atoms": 2.11, "density_g_per_cm3": 19.74, "volume_Å3_per_atom": 14.04, "magnetic_order": "antiferromagnetic", "kind_of_order_is_decided_in_this_method": true, "net_moment_μB_per_formula_unit": 0.0, "formation_energy_with_spin_orbit_eV_per_atom": -0.072, "band_gap_with_spin_orbit_eV": 0.0, "states_at_fermi_level_with_spin_orbit_per_eV_per_atom": 0.9, "dimensions_of_bonding": 3, "is_polar": false, "nearest_neighbours_Å": {"Ir–Ir": 2.7, "Mn–Ir": 2.7, "Rh–Ir": 2.7}, "neighbours": {"Mn": "12 Ir (8 at 2.70 and 4 at 2.71 Å) [cuboctahedron]", "Rh1 and Rh2": "12 Ir at 2.70 to 2.72 Å [cuboctahedron]", "Ir1": "8 Ir at 2.70 Å and 4 Mn at 2.71 Å [cuboctahedron]", "Ir2, Ir3 and Ir5": "4 Rh at 2.70 to 2.71 Å and 8 Ir at 2.71 Å [cuboctahedron]", "Ir4": "2 Mn at 2.70 Å, 8 Ir (2 at 2.70 and 6 at 2.71 Å) and 2 Rh at 2.72 Å [cuboctahedron]"}, "shortest_distances_of_other_pairs_Å": {"Rh–Rh": 3.82, "Mn–Mn": 3.83, "Mn–Rh": 3.84}, "lowest_mixture_of_other_formulas": [{"formula": "MnIr7", "space_group": "Fm-3m", "share_of_atoms": 0.5, "formation_energy_eV_per_atom": -0.144, "structure_is_from": "Alexandria"}, {"formula": "RhIr2", "space_group": "Immm", "share_of_atoms": 0.312, "formation_energy_eV_per_atom": -0.027, "structure_is_from": "Alexandria"}, {"formula": "Rh4Ir5", "space_group": "I4/mmm", "share_of_atoms": 0.188, "formation_energy_eV_per_atom": -0.028, "structure_is_from": "OQMD"}], "energy_above_that_mixture_meV_per_atom": 22}, "structure": {"cell": {"a": 3.829, "c": 15.324}, "sites": [["Mn", "1a", 0, 0, 0], ["Rh", "1b", 0, 0, 0.5], ["Rh", "2g", 0, 0, 0.2506], ["Ir", "1c", 0.5, 0.5, 0], ["Ir", "1d", 0.5, 0.5, 0.5], ["Ir", "2h", 0.5, 0.5, 0.2492], ["Ir", "4i", 0, 0.5, 0.1245], ["Ir", "4i", 0, 0.5, 0.3747]], "relaxed_in": "r²SCAN", "before_relaxation": {"source": "a calculated one from the Alexandria database", "space_group": "P4/mmm", "cell": {"a": 3.853, "c": 15.424}, "sites": [["Mn", "1a", 0, 0, 0], ["Rh", "1b", 0, 0, 0.5], ["Rh", "2g", 0, 0, 0.2496], ["Ir", "1c", 0.5, 0.5, 0], ["Ir", "1d", 0.5, 0.5, 0.5], ["Ir", "2h", 0.5, 0.5, 0.2485], ["Ir", "4i", 0, 0.5, 0.1221], ["Ir", "4i", 0, 0.5, 0.3741]]}}, "run_times": {"relaxation_and_ground_state": ["The learned potential PET-OMat, first guess at the structure, which DFT may not use (16 atoms): 6 s on 4 vCPUs (AMD EPYC).", "r²SCAN single point, 2 runs (16 atoms, spin-polarised): 19 s (36 k-points) and 31 s (200 k-points, light settings) on 4 vCPUs (Intel Xeon).", "r²SCAN single point, 9 runs (spin-polarised): from 26 s (16 atoms, 256 k-points, light settings) to 3.0 min (32 atoms, 576 k-points) on 16 vCPUs (Intel Xeon), summing to 9.1 min.", "r²SCAN relaxation (16 atoms, 196 k-points, spin-polarised, 5 steps): 29 s on 16 vCPUs (Intel Xeon).", "r²SCAN single point with band energies (32 atoms, 576 k-points, bands at 77 k-points, spin-polarised): 2.2 min on 16 vCPUs (AMD EPYC).", "r²SCAN single point with density of states (32 atoms, 64 k-points, 512-point k-mesh for the density of states, spin-polarised): 48 s on 16 vCPUs (Intel Xeon).", "r²SCAN+SOC single point with density of states (32 atoms, 64 k-points, 512-point k-mesh for the density of states): 7.8 min on 16 vCPUs (Intel Xeon).", "Together these used 5.5 vCPU-hours."]}}